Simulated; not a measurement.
{"formula": "SmZrF7", "space_group": "P2_1", "property": "second-order optical susceptibility", "method": {"name": "r²SCAN perturbation theory to third order, for the electrons at low frequency with the ions held", "program": "Our DFT code, with our own scripts for the figures over directions", "known_error": "In our tests on 17 crystals with gaps over 1.5 eV in r²SCAN, a main entry was typically 15% from the one measured with infrared light and at worst 3 times it, in NaNO₂, and small entries were far rougher."}, "notes": ["The response has local fields but no excitons, and keeps r²SCAN's own gap, which is about 6.9 eV on its k-mesh, though a mesh can miss the band edges.", "d is half of χ⁽²⁾, in Voigt's notation with x along a, y along b and z normal to both. Symmetry, and Kleinman's at low frequency, gives the entries that aren't listed, and all change sign in the inverted crystal.", "A powder's d is Kurtz and Perry's root mean square over orientations, which ignores phase matching. The largest d is a size, without its sign.", "Miller's ratio is the powder's d over the cube of the mean linear susceptibility.", "The tests that give the known error had no compound of Sm.", "The remaining notes are on the crystal's structure and ground state.", "Sm is calculated as trivalent, with its 4f electrons held in the core, so their moment and levels are left out. Its PAW file is pslibrary's, regenerated with an added f projector that was set by agreement with VASP.", "Sm's empty 4f level may really lie below the conduction band, and narrow the gap.", "The gap in r²SCAN is usually too narrow, unless a real 4f level lies inside it."], "caution": "The crystal's structure or ground state is in some doubt; see the notes after the results.", "values": {"powder_d_pm_per_V": 0.05, "largest_d_with_pump_and_harmonic_polarised_alike_pm_per_V": 0.08, "light_polarised_for_that_d": "at θ = 52° from z and φ = 43° from x", "d_pm_per_V": {"d14": -0.06, "d22": 0.03, "d23": -0.02, "d16": -0.01}, "refractive_indices_for_light_polarised": {"at θ = 77° from z and φ = 0° from x": 1.486, "along b": 1.49, "along c": 1.497}, "miller_ratio_pm_per_V": 0.028}, "structure": {"cell": {"a": 6.164, "b": 5.81, "c": 8.331, "beta": 102.7}, "sites": [["Sm", "2a", 0.155, 0, 0.1873], ["Zr", "2a", 0.3128, 0.9908, 0.7249], ["F", "2a", 0.0666, 0.2231, 0.711], ["F", "2a", 0.0526, 0.3098, 0.0247], ["F", "2a", 0.1014, 0.7215, 0.7088], ["F", "2a", 0.2637, -0.0015, 0.4786], ["F", "2a", 0.3579, 0.9856, 0.9715], ["F", "2a", 0.4484, 0.2519, 0.2676], ["F", "2a", 0.4418, 0.728, 0.2551]], "relaxed_in": "r²SCAN", "starting_structure": "a measured one from the Crystallography Open Database"}, "ground_state": {"method": "r²SCAN", "program": "our DFT code", "energy_above_hull_meV_per_atom": 27, "magnetic_order_without_4f_moments": "none"}, "notes_on_the_results": {"notes": ["The remaining notes are on the crystal's structure and ground state.", "Another structure of this formula, one from the Materials Project in space group P2_1/c, lies 5 meV per atom below the crystal."]}, "run_times": {"this_property": ["Our DFT code, r²SCAN DFPT Raman tensors and χ⁽²⁾ with their ground state (18 atoms, 18 k-points, 32-point k-mesh for the field's response in a reduced basis): 9.5 min on 16 vCPUs (Intel Xeon)."]}}